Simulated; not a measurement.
{"formula": "Ca2Ag3Ge2", "space_group": "C2/m", "property": "plasma frequency and Fermi velocity", "method": {"name": "r²SCAN", "program": "The DFT code and BoltzTraP2 26.3.1", "known_error": "In our tests on 28 metals, its plasma frequencies missed the measured ones by 13% in the median and were mostly too high, most of all in the magnets Fe and FeSn, at 1.7 and 2.6 times the measured."}, "notes": ["BoltzTraP2 interpolated the bands from 1016 irreducible k-points. The sums over the Fermi surface are at 300 K, without spin–orbit coupling. The plasma frequency is Drude's, unscreened. All electrons are taken to have one mean free path λ, which isn't calculated. Correlations that make electrons heavier are left out."], "structure": {"cell": {"a": 10.491, "b": 4.335, "c": 7.146, "beta": 114.12}, "sites": [["Ca", "4i", 0.3579, 0, 0.236], ["Ag", "2a", 0, 0, 0], ["Ag", "4i", 0.1145, 0, 0.4348], ["Ge", "4i", 0.3563, 0, 0.7945]], "relaxed_in": "r²SCAN", "starting_structure": "a calculated one from the Alexandria database"}, "values": {"plasma_frequency_eV": 3.41, "rms_fermi_velocity_1e5_m_per_s": 5.81, "resistivity_times_mean_free_path_1e-16_ohm_m2": 26.7, "lowest_plasma_frequency_eV": 2.3, "highest_plasma_frequency_eV": 3.87, "resistivity_times_mean_free_path_along_best_axis_1e-16_ohm_m2": 20.5, "resistivity_times_mean_free_path_along_worst_axis_1e-16_ohm_m2": 47.8}, "ground_state": {"method": "r²SCAN", "program": "dft", "energy_above_hull_meV_per_atom": 106, "magnetic_order": "none"}, "notes_on_the_results": {"notes": ["The plasma frequency is 3.87 eV along b, 3.83 at 24° from [101] and 2.30 along [10−1], with a root mean square of 3.41. On their own k-mesh, these sums have 0.28 states per eV and atom at the Fermi level.", "The resistivity times λ is 20.5 × 10⁻¹⁶ Ω m² along b, 23.4 at 20° from [101] and 47.8 at 3° from [10−1], with a harmonic mean of 26.7."]}, "run_times": {"this_property": ["r²SCAN single point with band energies, 5 runs (7 atoms, 300 k-points): from 10 s (bands at 144 k-points) to 18 s (bands at 1,016 k-points) on 16 vCPUs (AMD EPYC), summing to 63 s.", "BoltzTraP2, band interpolation and Boltzmann transport, 3 runs (7 atoms, 4 bands): from 6 s (144 irreducible k-points) to 11 s (1,016 irreducible k-points) on 4 vCPUs (AMD EPYC), summing to 24 s.", "Together these used 18 vCPU-minutes."]}}